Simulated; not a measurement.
{"formula": "Rb2NaGaO3", "space_group": "C2/m", "property": "spin–orbit splittings at the band edges", "method": {"name": "r²SCAN with spin–orbit coupling", "program": "dft", "known_error": "In our tests on 11 semiconductors with no atom heavier than tellurium, r²SCAN's split-off energies were typically 5% under the measured ones (in Carrier and Wei, arXiv:cond-mat/0403409), while its gaps are usually too narrow, and its spin splittings have had only one test against measurement (Sakano et al., arXiv:1205.3005)."}, "notes": ["The bands, and so the gap, were made self-consistent with spin–orbit coupling, with no atom moved.", "The crystal has an inversion, which with time reversal keeps every level twofold, so no band's spins are split.", "The remaining notes are on the crystal's structure and ground state.", "The gap in r²SCAN is typically 20 to 30% too narrow, by our tests."], "structure": {"cell": {"a": 6.323, "b": 10.705, "c": 7.508, "beta": 106.47}, "sites": [["Rb", "4g", 0, 0.2107, 0], ["Rb", "4i", 0.1548, 0, 0.3501], ["Na", "4h", 0, 0.2608, 0.5], ["Ga", "4i", 0.3864, 0, 0.8147], ["O", "4i", 0.3083, 0, 0.0437], ["O", "8j", 0.2064, 0.3581, 0.3221]], "relaxed_in": "r²SCAN", "starting_structure": "a calculated one, made by putting other elements into a structure from the Materials Project or the Crystallography Open Database and relaxing it with the learned potential PET-OMat"}, "values": {"r²SCAN_gap_without_the_coupling_eV": 3.32, "r²SCAN_gap_with_the_coupling_eV": 3.32, "valence_top_at": "Γ", "conduction_bottom_at": "Γ", "valence_spin_splitting_meV": 0, "valence_spin_splitting_coefficient_α_eV_Å": 0, "conduction_spin_splitting_meV": 0, "conduction_spin_splitting_coefficient_α_eV_Å": 0}, "ground_state": {"method": "r²SCAN", "program": "dft", "energy_above_hull_meV_per_atom": 8, "magnetic_order": "none"}, "notes_on_the_results": {"notes": ["Without the coupling, neither edge is a threefold level that lies clear of the other bands, so no split-off energy is given."]}, "run_times": {"this_property": ["r²SCAN+SOC single point with band energies (14 atoms, 45 k-points, with a search for the band edges over many further k-points): 24 s on 16 vCPUs (Intel Xeon)."]}}